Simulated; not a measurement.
{"fragment": "Co(acac)", "formula": "CoC5H7O2", "abbreviations": {"acac": "acetylacetonate, C5H7O2"}, "face": "CoSi(100)", "about": "Part of a network of reactions for the thermal atomic layer deposition of CoSi on itself. The slab was cut from the crystal at rev-vdW-DF2's lattice (a = 4.419 Å), and is 7.5 Å thick, with its lowest 50% of atoms held and Co and Si outermost. In rev-vdW-DF2 it had the lowest surface energy, by only 1 to 3%, of 29 endings of 6 low-index faces that aren't polar, each in its smallest cell, at chemical potentials midway between those of the film's equilibria with its two neighbouring solids. In rev-vdW-DF2's tests of this slab with Cl, CO and an adatom, a finer k-mesh than the energies' moved an energy of adsorption by up to 0.008 eV (0.5%), a wider cell (where the site was the same) by 0.005 eV (0.3%), and more held layers by 0.01 eV (0.7%), where the percentages are of those energies' mean size. The clean slab has no moment in rev-vdW-DF2, but r²SCAN+rVV10 has a magnetic state that is 20 meV an atom lower, which isn't used.", "method": "Plane-wave PAW DFT. rev-vdW-DF2 made the structures and vibrations, from starts that learned potentials proposed, and r²SCAN+rVV10, optB88-vdW and RPBE are single points on those structures. optB88-vdW is close kin to rev-vdW-DF2, so their agreement shows little, and RPBE has no dispersion, so it binds large fragments too weakly. A star marks what is adsorbed. Each fragment is alone in its cell on a clean face, where a film that grows is crowded and rough. Energies are electronic, with no zero-point energy unless they say so. The slab is Co48Si48, with its lowest 48 atoms held, in a cell of 1.17 nm² by 27.5 Å, with a dipole correction. Its k-mesh is 2×2 shifted for structures and 3×3 for energies, which are extrapolated from a Gaussian smearing of 0.2 eV. Each energy had a search for lower electronic states. rev-vdW-DF2's also tested for a magnet, and the other methods have spin only where it found one. Free molecules and solids were relaxed in rev-vdW-DF2 too, in cells and meshes of their own, and each method has one cutoff for them and the slab. Atoms count as bonded within 1.22 times the sum of their covalent radii plus 0.1 Å, and hollows of different stacking aren't told apart. Wavenumbers are with the slab held still, so by the reduced mass the stretch of a bond to one of its atoms is too low, by up to about half where that atom is much the lighter.", "search": "The learned potential PET-MAD relaxed 112 starts, which were made by docking it at random sites. It then tried 96 changes to the lowest. Another learned potential relaxed 144 more starts. DFT relaxed 5 of the proposed structures.", "known_errors": ["Against 9 binding energies of H, O and small molecules on Ru, Rh and Ir, derived from measurements, the mean absolute error was 0.33 eV (29% of the mean size) in rev-vdW-DF2, 0.49 (43%) in r²SCAN+rVV10, 0.33 (29%) in optB88-vdW and 0.29 (25%) in RPBE. In rev-vdW-DF2, all of them were too strong. RPBE's error is mostly that of NH₃ and two alkanes, which it binds too weakly or not at all. In rev-vdW-DF2, 7 differences between them of over 0.2 eV (0.61 on average) were 25% off, and 100% had the right sign. So rev-vdW-DF2 missed our pass mark (0.2 eV and 25%, with differences under 50% off and 85% right in sign). Trends between faces are barely tested. No measured case had a halogen, a precursor or a large ligand, or was on Mo or a compound.", "In all 26 whole reactions that were checked against tabulated enthalpies (of metal halides, carbonyls and RuO₄), all four methods put the way from the gaseous precursor to the film too far uphill, by a mean 1.6 to 1.9 eV a molecule (47% to 57% of the mean size). Their spread doesn't show this error, and how it's shared among the steps is unknown.", "A random 75 early fragments were searched again, about three times as hard and from another seed. In rev-vdW-DF2 that found a state over 0.1 eV lower (3% of a mean formation energy) in 6 of them, by at most 0.8 eV. The larger ones among them had had about 50 to 65 starts on PET-MAD, where later ones have 112."], "first_starts_that_became_something_else_on_PET-MAD": {"CoH(CH3C(O)CC(CH3)O)*": 3, "Co(CH3C(O)CC(CH3)O)* + H*": 1}, "formation_energy_eV": {"reaction": "Co(solid) + 5 CH4(g) + 2 H2O(g) → Co(acac)* + 8.5 H2(g)", "rev-vdW-DF2": 4.23, "r²SCAN+rVV10": 4.97, "optB88-vdW": 4.04, "RPBE": 6.43, "range": "2.39 eV, 49% of their mean size (0.93 eV without RPBE)", "signs": "agree"}, "in_rev-vdW-DF2": {"bonded": "Co to 3 Co and 2 Si; C to 1 Co (×2); O to 1 Si", "bonds_to_the_slab_Å": {"Co1–Si(s)": [2.18, 2.23], "Co1–Co(s)": [2.48, 2.69, 2.76], "C8–Co(s)": [2.13], "C10–Co(s)": [2.11], "O15–Si(s)": [1.71]}, "own_bonds_Å": {"C2–C6": 1.5, "Co1–O7": 1.85, "C6–O7": 1.28, "C6–C8": 1.43, "C8–C10": 1.44, "C10–C11": 1.51, "C10–O15": 1.4}, "bader_charge_e": -1.15, "bader_charges_e": {"Co1": 0.04, "C2": -0.01, "C6": 0.77, "O7": -1.13, "C8": -0.12, "C10": 0.41, "C11": 0.03, "O15": -1.3}, "work_function_eV": {"clean": 4.79, "with_it": 4.36}, "d_band_centre_of_the_bonded_atoms_when_clean_eV": -1.12, "moment_of_the_cell_μB": 1.62, "largest_move_of_a_slab_atom_Å": 0.21, "poses_and_their_eV_above_it_on_the_structures_mesh": [["Co to 3 Co and 2 Si; C to 1 Co (×2); O to 1 Si", 0.0], ["Co to 3 Co and 2 Si; O to 1 Co", 0.04], ["Co to 2 Co and 2 Si; C to 1 Co", 0.19]], "structure_Å": "Co1 0.00 0.00 1.14; C2 -1.86 2.57 3.09; H3 -1.10 2.50 3.88; H4 -1.39 3.13 2.24; H5 -2.73 3.14 3.42; C6 -2.20 1.21 2.57; O7 -1.24 0.38 2.46; C8 -3.56 0.94 2.21; H9 -4.26 1.70 2.57; C10 -4.15 -0.34 1.91; C11 -5.47 -0.68 2.56; H12 -6.13 0.19 2.66; H13 -6.00 -1.47 2.00; H14 -5.25 -1.09 3.56; O15 -3.34 -1.46 1.77; Co(s) -1.43 0.07 -0.88; Si(s) 0.80 -0.85 -0.76; Si(s) 0.23 1.87 0.03; Co(s) 2.33 0.72 0.00; Co(s) -0.70 -2.38 -0.08; Co(s) -3.95 0.78 0.13; Si(s) -2.84 -1.48 0.14"}, "notes_on_the_results": {"doubts": ["It has a moment, but r²SCAN+rVV10 would make the whole slab a magnet. So that method ran without spin, and its energy includes rev-vdW-DF2's change with spin, of -0.03 eV."]}, "run_times": ["a search for a fragment's poses with the learned potential PET-MAD (111 atoms): 1,325 s on 16 vCPUs (AMD EPYC).", "relaxations with a learned potential, and not DFT (111 atoms): 31 s on one shared H100.", "rev-vdW-DF2 relaxation of a slab, 6 runs (96 to 111 atoms): 26 to 1,049 s each on 16 vCPUs (AMD EPYC).", "rev-vdW-DF2 single point on a slab, with a search for lower electronic states, 4 runs (96 to 111 atoms): 41 to 1,129 s each on 16 vCPUs (AMD EPYC).", "r²SCAN+rVV10 single point on a slab, with a search for lower electronic states, 2 runs (96 to 111 atoms): 247 to 371 s each on 16 vCPUs (AMD EPYC, Intel Xeon).", "optB88-vdW single point on a slab, with a search for lower electronic states (96 atoms): 72 s on 16 vCPUs (AMD EPYC).", "RPBE single point on a slab, with a search for lower electronic states (96 atoms): 64 s on 16 vCPUs (AMD EPYC).", "rev-vdW-DF2 single point on a slab, with a search for lower electronic states (111 atoms): 567 s on 32 vCPUs (Intel Xeon).", "rev-vdW-DF2 force constants of an adsorbate by finite differences in the DFT code, 3 runs (111 atoms): 1,344 to 1,572 s each on 16 vCPUs (AMD EPYC).", "optB88-vdW single point on a slab, with a search for lower electronic states (111 atoms): 2,629 s on 32 vCPUs (Intel Xeon).", "RPBE single point on a slab, with a search for lower electronic states (111 atoms): 1,086 s on 32 vCPUs (Intel Xeon)."]}